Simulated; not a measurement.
{"material": "Li on c-BN(001)", "family": "contacts to nitride semiconductors", "design": {"semiconductor": "c-BN", "face": "(001)", "contact": "Li"}, "name": "Li on c-BN(001)", "semiconductor": "c-BN", "semiconductor_face": "(001)", "contact": "Li", "contact_structure": "bcc", "contact_space_group": "Im-3m", "spin": "none, so any magnetic order is left out", "terminating_element": null, "segregated_element": null, "method": "Periodic cells of alternating semiconductor and contact, each with two interfaces and its own orientation of the contact, which takes the strain. The learned potential PET-MAD chose each cell's endings and arrangement. Our DFT code then relaxed all but the semiconductor's middle in r²SCAN (PAW, 480 eV). A barrier joins r²SCAN's Fermi level to the bulk's HSE06 band edges through the electrostatic potential in that middle, with spin–orbit coupling in the valence edge. It and the interface energy are means of the cell's two interfaces. The interface energy is against the bulk semiconductor and the strained contact, whose strain energy is the learned potential's, at the chemical potentials given, which are in the middle of any range that is left free, and against the pure element for any added atoms. That with no reservoir has each cell at the potentials that favour it least, of those that the two crystals allow. A relaxation has settled once its forces are under 0.12 eV/Å and the next step promises under 0.03 eV, or once they are under 0.35 eV/Å and two steps have gained under 0.03 eV.", "check_against_measurements": {"summary": "This method failed its comparison with measurements on such contacts. Against published electron barriers of 13 contacts on GaN and AlN, it was 1.16 eV off (root mean square), though studies of n-type and p-type layers differ by more than that among themselves. Within one study, the difference between two contacts was 1.00 eV off, which is worse than the 0.42 eV of predicting none. AlGaN₂, BN, most compounds and interface energies are unchecked. That comparison came before the search was made to favour stoichiometric faces, and a rerun of most of its cases was still worse than predicting none. The calculated gaps of GaN and AlN are 3.15 and 5.61 eV, against a measured 3.43 (Liu et al., MRS Proceedings) and 6.02 (Physical Review B 82, 075208, 2010). So these values are this method's, and aren't known to be a real contact's.", "properties": {}}, "notes": ["every interface is clean and at 0 K; the search lets the outer 3 to 4 Å of each crystal mix, which for a reactive metal can take up most or all of the contact, as that may be only 11 Å thick", "the search is short and can miss the lowest arrangement, and the barriers have no image lowering or band bending", "the k-mesh is shifted to leave out the zone's centre, so states at a band's very edge aren't sampled; a negative barrier means that the Fermi level lies in the band, and its size is rough", "VASP supplied the band edges' small steps from the k-mesh to the true extrema, and the spin–orbit shift", "in choosing the cells, any more or less N than a stoichiometric face has was priced at whichever end of the semiconductor's range of chemical potentials favours it least"], "electron_barrier_eV": 2.99, "hole_barrier_eV": 2.79, "hse06_band_gap_eV": 5.78, "interface_energy_J_per_m2": 2.54, "interface_energy_with_no_reservoir_J_per_m2": 2.99, "values_are": "means over the cells", "cells_without_a_result": 0, "barrier_standard_error_eV": 0.58, "barrier_standard_error_is": "from these cells' scatter", "chemical_potentials_against_the_elements_eV": {"B": -1.32, "N": -1.32, "Li": 0.0}, "cells": [{"contact_face": "(310)", "contact_strains_percent": [4.0, -1.4], "area_angstrom2": 39.2, "formula": "B54Li24N56", "electron_barrier_eV": 1.83, "hole_barrier_eV": 3.95, "interface_energy_J_per_m2": 2.48, "k_mesh": [6, 4, 1], "largest_force_eV_per_angstrom": 0.292, "relaxation_settled": true, "thickest_mixed_layer_angstrom": 0.0, "contact_atoms": 24, "contact_atoms_over_3.6_angstrom_from_the_semiconductors": 12, "structure_from_the_learned_potential": {"lattice_angstrom": [[2.555, 5.11, 0.0], [-5.11, 5.11, 0.0], [-0.325, -0.343, 28.774]], "species": ["Li", "Li", "Li", "Li", "Li", "Li", "Li", "Li", "N", "N", "N", "N", "B", "B", "B", "B", "B", "B", "N", "N", "N", "N", "N", "N", "B", "B", "B", "B", "B", "B", "N", "N", "N", "N", "N", "N", "B", "B", "B", "B", "B", "B", "N", "N", "N", "N", "N", "N", "B", "B", "B", "B", "B", "B", "N", "N", "N", "N", "N", "N", "B", "B", "B", "B", "B", "B", "N", "N", "N", "N", "N", "N", "B", "B", "B", "B", "B", "B", "N", "N", "N", "N", "N", "N", "B", "B", "B", "B", "B", "B", "N", "N", "N", "N", "N", "N", "B", "B", "B", "B", "B", "B", "N", "N", "N", "N", "N", "N", "B", "B", "B", "B", "B", "B", "N", "N", "N", "N", "Li", "Li", "Li", "Li", "Li", "Li", "Li", "Li", "Li", "Li", "Li", "Li", "Li", "Li", "Li", "Li"], "cartesian_positions_angstrom": [[-3.729, 7.814, -11.936], [-1.174, 5.258, -11.936], [-0.008, 1.28, -9.343], [-2.562, 3.834, -9.344], [0.118, 3.903, -9.189], [-2.437, 6.458, -9.189], [-0.135, 6.33, -9.148], [-2.689, 8.885, -9.148], [-1.316, 4.981, -8.182], [-3.871, 7.536, -8.182], [-1.252, 7.798, -8.178], [1.304, 5.243, -8.177], [-2.568, 7.664, -7.296], [-0.012, 5.112, -7.294], [0.306, 2.524, -7.105], [-2.245, 5.076, -7.104], [2.241, 5.152, -7.104], [-0.315, 7.707, -7.105], [0.008, 3.809, -6.345], [-2.551, 6.362, -6.347], [-2.572, 8.971, -6.349], [-0.011, 6.422, -6.343], [-0.005, 1.281, -6.315], [-2.56, 3.835, -6.314], [-1.302, 1.299, -5.385], [-1.255, 3.812, -5.39], [-3.814, 6.365, -5.386], [-1.31, 8.967, -5.389], [1.275, 3.833, -5.374], [-1.282, 6.387, -5.382], [1.265, 5.119, -4.518], [-1.292, 7.67, -4.521], [-1.27, 5.104, -4.518], [-1.28, 2.555, -4.514], [-3.826, 7.656, -4.52], [-3.841, 5.108, -4.507], [-0.011, 0.003, -3.588], [0.004, 2.556, -3.593], [0.002, 5.108, -3.589], [-2.56, 2.557, -3.592], [-2.557, 5.11, -3.59], [-2.562, 7.664, -3.592], [0.0, 1.278, -2.71], [0.0, 3.832, -2.71], [0.0, 6.387, -2.71], [-2.555, 3.832, -2.71], [-2.555, 6.387, -2.71], [-2.555, 8.942, -2.71], [-1.278, 8.942, -1.807], [-3.832, 6.387, -1.807], [1.278, 3.832, -1.807], [-1.278, 1.278, -1.807], [-1.278, 3.832, -1.807], [-1.278, 6.387, -1.807], [-3.832, 5.11, -0.903], [-3.832, 7.665, -0.903], [1.278, 5.11, -0.903], [-1.278, 2.555, -0.903], [-1.278, 5.11, -0.903], [-1.278, 7.665, -0.903], [-2.555, 2.555, 0.0], [-2.555, 5.11, 0.0], [-2.555, 7.665, 0.0], [0.0, 0.0, 0.0], [0.0, 2.555, 0.0], [0.0, 5.11, 0.0], [-2.555, 3.832, 0.903], [-2.555, 6.387, 0.903], [-2.555, 8.942, 0.903], [0.0, 1.278, 0.903], [0.0, 3.832, 0.903], [0.0, 6.387, 0.903], [-1.278, 1.278, 1.807], [-1.278, 3.832, 1.807], [-1.278, 6.387, 1.807], [-3.832, 3.832, 1.807], [-3.832, 6.387, 1.807], [1.278, 3.832, 1.807], [-1.278, 2.555, 2.71], [-1.278, 5.11, 2.71], [-1.278, 7.665, 2.71], [-3.832, 5.11, 2.71], [-3.832, 7.665, 2.71], [1.278, 5.11, 2.71], [0.002, 0.006, 3.591], [0.005, 2.555, 3.597], [-0.005, 5.11, 3.6], [-2.554, 2.555, 3.598], [-2.55, 5.106, 3.597], [-2.559, 7.67, 3.594], [-0.001, 3.829, 4.514], [-2.548, 6.39, 4.509], [0.009, 1.268, 4.52], [-2.559, 8.956, 4.512], [-2.548, 3.823, 4.527], [-0.006, 6.397, 4.521], [-1.276, 1.288, 5.381], [-3.836, 3.833, 5.376], [-1.251, 3.809, 5.386], [-1.296, 6.412, 5.385], [1.257, 3.862, 5.386], [-3.803, 6.366, 5.382], [-1.277, 5.112, 6.314], [1.279, 2.555, 6.311], [-1.305, 7.674, 6.34], [-1.25, 2.557, 6.351], [1.249, 5.128, 6.349], [-3.8, 5.103, 6.348], [0.039, 2.245, 7.102], [-2.514, 4.799, 7.111], [-2.589, 7.974, 7.111], [-0.036, 5.424, 7.114], [-0.008, 7.67, 7.301], [2.55, 5.108, 7.301], [0.127, 1.309, 8.176], [-2.428, 3.866, 8.184], [-0.13, 6.358, 8.184], [-2.681, 8.91, 8.185], [-1.343, 2.421, 9.15], [-3.898, 4.976, 9.152], [1.364, 5.247, 9.243], [-1.192, 7.802, 9.246], [1.276, 2.562, 9.317], [-1.278, 5.118, 9.321], [-0.327, 3.53, 11.926], [-2.882, 6.084, 11.926], [0.075, 6.484, 12.304], [-2.48, 9.038, 12.305], [-2.427, 3.983, 14.109], [0.128, 1.429, 14.109], [-1.95, 7.013, 14.72], [0.604, 4.459, 14.72], [-4.448, 4.509, 16.63], [-1.893, 1.954, 16.63]]}, "structure_relaxed_in_r2scan": {"lattice_angstrom": [[2.555, 5.11, 0.0], [-5.11, 5.11, 0.0], [-0.248, -0.256, 28.733]], "species": ["Li", "Li", "Li", "Li", "Li", "Li", "Li", "Li", "N", "N", "N", "N", "B", "B", "B", "B", "B", "B", "N", "N", "N", "N", "N", "N", "B", "B", "B", "B", "B", "B", "N", "N", "N", "N", "N", "N", "B", "B", "B", "B", "B", "B", "N", "N", "N", "N", "N", "N", "B", "B", "B", "B", "B", "B", "N", "N", "N", "N", "N", "N", "B", "B", "B", "B", "B", "B", "N", "N", "N", "N", "N", "N", "B", "B", "B", "B", "B", "B", "N", "N", "N", "N", "N", "N", "B", "B", "B", "B", "B", "B", "N", "N", "N", "N", "N", "N", "B", "B", "B", "B", "B", "B", "N", "N", "N", "N", "N", "N", "B", "B", "B", "B", "B", "B", "N", "N", "N", "N", "Li", "Li", "Li", "Li", "Li", "Li", "Li", "Li", "Li", "Li", "Li", "Li", "Li", "Li", "Li", "Li"], "cartesian_positions_angstrom": [[-3.757, 7.708, -11.86], [-1.194, 5.146, -11.861], [-0.026, 1.275, -9.338], [-2.557, 3.809, -9.34], [0.09, 3.87, -9.21], [-2.457, 6.434, -9.219], [-0.094, 6.35, -9.178], [-2.655, 8.9, -9.184], [-1.301, 4.988, -8.167], [-3.854, 7.53, -8.166], [-1.255, 7.787, -8.161], [1.3, 5.218, -8.16], [-2.554, 7.654, -7.323], [-0.002, 5.101, -7.321], [0.263, 2.51, -7.151], [-2.274, 5.07, -7.138], [2.273, 5.137, -7.133], [-0.262, 7.696, -7.147], [0.012, 3.799, -6.34], [-2.541, 6.354, -6.335], [-2.567, 8.961, -6.337], [-0.007, 6.406, -6.337], [0.004, 1.268, -6.304], [-2.553, 3.828, -6.306], [-1.3, 1.295, -5.413], [-1.251, 3.812, -5.416], [-3.807, 6.364, -5.413], [-1.3, 8.953, -5.417], [1.276, 3.827, -5.419], [-1.271, 6.388, -5.418], [1.273, 5.107, -4.518], [-1.285, 7.663, -4.512], [-1.265, 5.106, -4.518], [-1.274, 2.555, -4.508], [-3.825, 7.66, -4.518], [-3.828, 5.102, -4.51], [-0.001, 0.003, -3.612], [0.006, 2.552, -3.61], [0.003, 5.11, -3.611], [-2.557, 2.558, -3.611], [-2.546, 5.108, -3.612], [-2.557, 7.665, -3.61], [0.0, 1.278, -2.71], [0.0, 3.832, -2.71], [0.0, 6.387, -2.71], [-2.555, 3.832, -2.71], [-2.555, 6.387, -2.71], [-2.555, 8.942, -2.71], [-1.278, 8.942, -1.807], [-3.832, 6.387, -1.807], [1.278, 3.832, -1.807], [-1.278, 1.278, -1.807], [-1.278, 3.832, -1.807], [-1.278, 6.387, -1.807], [-3.832, 5.11, -0.903], [-3.832, 7.665, -0.903], [1.278, 5.11, -0.903], [-1.278, 2.555, -0.903], [-1.278, 5.11, -0.903], [-1.278, 7.665, -0.903], [-2.555, 2.555, 0.0], [-2.555, 5.11, 0.0], [-2.555, 7.665, 0.0], [0.0, 0.0, 0.0], [0.0, 2.555, 0.0], [0.0, 5.11, 0.0], [-2.555, 3.832, 0.903], [-2.555, 6.387, 0.903], [-2.555, 8.942, 0.903], [0.0, 1.278, 0.903], [0.0, 3.832, 0.903], [0.0, 6.387, 0.903], [-1.278, 1.278, 1.807], [-1.278, 3.832, 1.807], [-1.278, 6.387, 1.807], [-3.832, 3.832, 1.807], [-3.832, 6.387, 1.807], [1.278, 3.832, 1.807], [-1.278, 2.555, 2.71], [-1.278, 5.11, 2.71], [-1.278, 7.665, 2.71], [-3.832, 5.11, 2.71], [-3.832, 7.665, 2.71], [1.278, 5.11, 2.71], [0.0, -0.003, 3.611], [0.002, 2.54, 3.613], [-0.002, 5.113, 3.613], [-2.555, 2.555, 3.612], [-2.553, 5.1, 3.613], [-2.557, 7.672, 3.612], [-0.0, 3.826, 4.505], [-2.554, 6.387, 4.503], [0.003, 1.261, 4.523], [-2.559, 8.95, 4.52], [-2.552, 3.821, 4.52], [-0.016, 6.395, 4.515], [-1.286, 1.279, 5.41], [-3.833, 3.832, 5.419], [-1.256, 3.806, 5.418], [-1.305, 6.41, 5.421], [1.255, 3.854, 5.417], [-3.809, 6.359, 5.416], [-1.28, 5.108, 6.309], [1.274, 2.552, 6.304], [-1.31, 7.677, 6.34], [-1.259, 2.54, 6.336], [1.246, 5.123, 6.332], [-3.816, 5.096, 6.34], [0.029, 2.286, 7.14], [-2.527, 4.848, 7.145], [-2.594, 7.933, 7.15], [-0.035, 5.384, 7.145], [-0.01, 7.669, 7.324], [2.542, 5.113, 7.324], [0.11, 1.303, 8.159], [-2.442, 3.857, 8.159], [-0.122, 6.369, 8.162], [-2.679, 8.925, 8.164], [-1.322, 2.452, 9.172], [-3.876, 5.008, 9.172], [1.322, 5.205, 9.239], [-1.235, 7.76, 9.237], [1.277, 2.554, 9.307], [-1.284, 5.117, 9.307], [-0.37, 3.541, 11.861], [-2.926, 6.096, 11.862], [0.045, 6.495, 12.176], [-2.508, 9.049, 12.177], [-2.459, 3.991, 14.08], [0.094, 1.44, 14.08], [-1.941, 6.985, 14.681], [0.616, 4.435, 14.677], [-4.439, 4.5, 16.618], [-1.888, 1.944, 16.63]]}}, {"contact_face": "(100)", "contact_strains_percent": [4.0, 4.0], "area_angstrom2": 26.1, "formula": "B38Li16N40", "electron_barrier_eV": 3.54, "hole_barrier_eV": 2.25, "interface_energy_J_per_m2": 2.15, "rough_electron_barriers_at_the_semiconductors_upper_and_lower_faces_from_the_field_in_its_middle_eV": [4.65, 2.42], "k_mesh": [6, 6, 1], "largest_force_eV_per_angstrom": 0.279, "relaxation_settled": true, "thickest_mixed_layer_angstrom": 0.9, "contact_atoms": 16, "contact_atoms_over_3.6_angstrom_from_the_semiconductors": 8, "structure_from_the_learned_potential": {"lattice_angstrom": [[5.11, 0.0, 0.0], [0.0, 5.11, 0.0], [1.255, -1.273, 29.796]], "species": ["Li", "Li", "Li", "Li", "N", "N", "N", "B", "B", "B", "B", "N", "N", "N", "N", "B", "B", "B", "B", "N", "N", "N", "N", "B", "B", "B", "B", "N", "N", "N", "N", "B", "B", "B", "B", "N", "N", "N", "N", "B", "B", "B", "B", "N", "N", "N", "N", "B", "B", "B", "B", "N", "N", "N", "N", "B", "B", "B", "B", "N", "N", "N", "N", "B", "B", "B", "B", "N", "N", "N", "N", "B", "B", "B", "B", "N", "N", "N", "N", "B", "B", "Li", "Li", "N", "Li", "Li", "Li", "Li", "Li", "Li", "Li", "Li", "Li", "Li"], "cartesian_positions_angstrom": [[2.458, 3.892, -9.128], [0.094, 3.894, -9.132], [0.094, 1.217, -9.136], [2.459, 1.219, -9.131], [3.832, 0.003, -8.194], [1.276, 0.002, -8.171], [1.277, 2.557, -8.1], [2.552, 5.112, -7.345], [0.002, 5.112, -7.345], [0.276, 2.556, -7.047], [2.276, 2.556, -7.046], [2.571, 3.827, -6.326], [5.094, 1.284, -6.325], [5.093, 3.827, -6.327], [2.57, 1.284, -6.325], [3.832, 1.285, -5.408], [3.833, 3.826, -5.408], [1.278, 1.266, -5.387], [1.278, 3.844, -5.387], [3.832, 5.11, -4.52], [1.277, -0.001, -4.514], [1.277, 2.555, -4.508], [3.832, 2.555, -4.51], [2.559, 2.555, -3.6], [2.562, 0.0, -3.602], [5.107, 2.555, -3.6], [5.104, 0.0, -3.602], [2.555, 3.832, -2.71], [2.555, 1.278, -2.71], [5.11, 3.832, -2.71], [5.11, 1.278, -2.71], [3.832, 1.278, -1.807], [3.832, 3.832, -1.807], [1.278, 1.278, -1.807], [1.278, 3.832, -1.807], [3.832, 2.555, -0.903], [3.832, 5.11, -0.903], [1.278, 2.555, -0.903], [1.278, 5.11, -0.903], [0.0, 0.0, 0.0], [0.0, 2.555, 0.0], [2.555, 0.0, 0.0], [2.555, 2.555, 0.0], [0.0, 1.278, 0.903], [0.0, 3.832, 0.903], [2.555, 1.278, 0.903], [2.555, 3.832, 0.903], [1.278, 3.832, 1.807], [1.278, 1.278, 1.807], [3.832, 3.832, 1.807], [3.832, 1.278, 1.807], [1.278, 5.11, 2.71], [1.278, 2.555, 2.71], [3.832, 5.11, 2.71], [3.832, 2.555, 2.71], [2.553, 2.556, 3.612], [2.554, 0.0, 3.612], [0.003, 2.556, 3.612], [0.002, 0.001, 3.612], [2.552, 1.278, 4.51], [0.003, 3.832, 4.509], [2.552, 3.832, 4.51], [0.004, 1.279, 4.509], [3.834, 3.835, 5.406], [3.834, 1.276, 5.406], [1.278, 3.839, 5.42], [1.279, 1.272, 5.42], [3.833, 0.001, 6.284], [3.834, 2.555, 6.3], [1.278, 2.555, 6.323], [1.278, 5.11, 6.325], [2.548, 2.555, 7.222], [0.011, 2.554, 7.224], [5.09, 5.109, 7.229], [2.579, 0.004, 7.228], [2.592, 1.259, 8.122], [5.076, 3.852, 8.125], [2.603, 3.862, 8.133], [5.066, 1.25, 8.138], [3.821, 1.529, 8.834], [3.845, 3.581, 8.833], [1.279, 5.107, 9.059], [1.285, 2.551, 9.091], [3.828, 2.555, 9.901], [2.898, 3.564, 11.218], [4.759, 1.551, 11.222], [2.289, 1.111, 12.792], [5.371, 4.008, 12.793], [2.715, 3.748, 14.4], [4.952, 1.365, 14.404], [2.462, 1.225, 16.053], [5.212, 3.88, 16.045], [2.632, 3.793, 17.738], [5.047, 1.302, 17.82]]}, "structure_relaxed_in_r2scan": {"lattice_angstrom": [[5.11, 0.0, 0.0], [0.0, 5.11, 0.0], [1.213, -1.304, 29.575]], "species": ["Li", "Li", "Li", "Li", "N", "N", "N", "B", "B", "B", "B", "N", "N", "N", "N", "B", "B", "B", "B", "N", "N", "N", "N", "B", "B", "B", "B", "N", "N", "N", "N", "B", "B", "B", "B", "N", "N", "N", "N", "B", "B", "B", "B", "N", "N", "N", "N", "B", "B", "B", "B", "N", "N", "N", "N", "B", "B", "B", "B", "N", "N", "N", "N", "B", "B", "B", "B", "N", "N", "N", "N", "B", "B", "B", "B", "N", "N", "N", "N", "B", "B", "Li", "Li", "N", "Li", "Li", "Li", "Li", "Li", "Li", "Li", "Li", "Li", "Li"], "cartesian_positions_angstrom": [[2.466, 3.886, -9.158], [0.093, 3.895, -9.183], [0.091, 1.213, -9.19], [2.468, 1.22, -9.167], [3.834, -0.0, -8.204], [1.278, 0.004, -8.178], [1.277, 2.549, -8.103], [2.552, 5.111, -7.352], [0.004, 5.112, -7.353], [0.274, 2.554, -7.057], [2.282, 2.553, -7.058], [2.565, 3.824, -6.326], [5.098, 1.285, -6.322], [5.095, 3.824, -6.326], [2.567, 1.285, -6.325], [3.832, 1.282, -5.422], [3.831, 3.826, -5.426], [1.279, 1.27, -5.399], [1.275, 3.845, -5.399], [3.832, 5.107, -4.524], [1.276, 0.003, -4.513], [1.276, 2.556, -4.507], [3.832, 2.555, -4.515], [2.554, 2.555, -3.603], [2.565, 0.001, -3.601], [5.109, 2.555, -3.603], [5.098, 0.0, -3.601], [2.555, 3.832, -2.71], [2.555, 1.278, -2.71], [5.11, 3.832, -2.71], [5.11, 1.278, -2.71], [3.832, 1.278, -1.807], [3.832, 3.832, -1.807], [1.278, 1.278, -1.807], [1.278, 3.832, -1.807], [3.832, 2.555, -0.903], [3.832, 5.11, -0.903], [1.278, 2.555, -0.903], [1.278, 5.11, -0.903], [0.0, 0.0, 0.0], [0.0, 2.555, 0.0], [2.555, 0.0, 0.0], [2.555, 2.555, 0.0], [0.0, 1.278, 0.903], [0.0, 3.832, 0.903], [2.555, 1.278, 0.903], [2.555, 3.832, 0.903], [1.278, 3.832, 1.807], [1.278, 1.278, 1.807], [3.832, 3.832, 1.807], [3.832, 1.278, 1.807], [1.278, 5.11, 2.71], [1.278, 2.555, 2.71], [3.832, 5.11, 2.71], [3.832, 2.555, 2.71], [2.552, 2.556, 3.622], [2.555, 0.0, 3.622], [0.003, 2.554, 3.618], [-0.0, -0.001, 3.62], [2.546, 1.278, 4.517], [0.002, 3.829, 4.512], [2.556, 3.833, 4.518], [0.0, 1.279, 4.512], [3.835, 3.832, 5.42], [3.83, 1.28, 5.414], [1.277, 3.837, 5.43], [1.272, 1.27, 5.431], [3.833, 0.004, 6.289], [3.832, 2.553, 6.306], [1.272, 2.553, 6.337], [1.275, 5.108, 6.331], [2.546, 2.556, 7.227], [0.003, 2.557, 7.231], [5.077, 5.106, 7.231], [2.586, 0.003, 7.23], [2.592, 1.264, 8.129], [5.067, 3.849, 8.131], [2.6, 3.861, 8.145], [5.057, 1.249, 8.143], [3.82, 1.534, 8.825], [3.838, 3.582, 8.829], [1.275, 5.111, 8.988], [1.274, 2.554, 9.069], [3.827, 2.556, 9.917], [2.945, 3.582, 11.226], [4.704, 1.515, 11.212], [2.291, 1.141, 12.909], [5.362, 3.956, 12.86], [2.732, 3.759, 14.464], [4.921, 1.328, 14.429], [2.437, 1.226, 16.294], [5.247, 3.858, 16.187], [2.668, 3.788, 17.736], [5.008, 1.289, 17.74]]}}, {"contact_face": "(110)", "contact_strains_percent": [4.0, -2.0], "area_angstrom2": 26.1, "formula": "B36Li18N36", "electron_barrier_eV": 3.61, "hole_barrier_eV": 2.17, "interface_energy_J_per_m2": 2.98, "rough_electron_barriers_at_the_semiconductors_upper_and_lower_faces_from_the_field_in_its_middle_eV": [3.34, 3.88], "k_mesh": [6, 6, 1], "largest_force_eV_per_angstrom": 0.334, "relaxation_settled": true, "thickest_mixed_layer_angstrom": 0.0, "contact_atoms": 18, "contact_atoms_over_3.6_angstrom_from_the_semiconductors": 10, "structure_from_the_learned_potential": {"lattice_angstrom": [[-5.11, 0.0, 0.0], [-2.555, -5.11, 0.0], [0.186, -0.652, 29.689]], "species": ["Li", "Li", "Li", "Li", "Li", "Li", "B", "B", "N", "N", "N", "N", "B", "B", "B", "B", "N", "N", "N", "N", "B", "B", "B", "B", "N", "N", "N", "N", "B", "B", "B", "B", "N", "N", "N", "N", "B", "B", "B", "B", "N", "N", "N", "N", "B", "B", "B", "B", "N", "N", "N", "N", "B", "B", "B", "B", "N", "N", "N", "N", "B", "B", "B", "B", "N", "N", "N", "N", "B", "B", "B", "B", "N", "N", "N", "N", "B", "B", "Li", "Li", "Li", "Li", "Li", "Li", "Li", "Li", "Li", "Li", "Li", "Li"], "cartesian_positions_angstrom": [[-3.833, -2.066, -10.603], [-6.389, -3.776, -10.363], [-1.279, -0.278, -9.907], [-3.838, -0.731, -8.049], [-3.834, -2.944, -7.441], [-6.388, -2.582, -7.344], [-4.686, -5.082, -6.893], [-2.986, -5.083, -6.893], [-5.092, -1.246, -6.366], [-2.577, -1.246, -6.365], [-2.54, -3.862, -6.292], [-5.125, -3.861, -6.29], [-3.834, -1.263, -5.461], [-6.387, -3.854, -5.424], [-1.278, -1.309, -5.422], [-3.832, -3.798, -5.373], [-6.388, -2.562, -4.519], [-3.832, -2.533, -4.514], [-3.833, -0.009, -4.503], [-1.278, -0.007, -4.501], [-2.548, -5.115, -3.603], [-5.116, -5.115, -3.604], [-5.11, -2.549, -3.608], [-2.554, -2.549, -3.608], [-2.555, -3.832, -2.71], [-5.11, -3.832, -2.71], [-5.11, -1.278, -2.71], [-2.555, -1.278, -2.71], [-3.832, -1.278, -1.807], [-1.278, -1.278, -1.807], [-3.832, -3.832, -1.807], [-6.387, -3.832, -1.807], [-3.832, 0.0, -0.903], [-1.278, 0.0, -0.903], [-3.832, -2.555, -0.903], [-6.387, -2.555, -0.903], [-2.555, -2.555, 0.0], [-5.11, -2.555, 0.0], [0.0, 0.0, 0.0], [-2.555, 0.0, 0.0], [-2.555, -1.278, 0.903], [-5.11, -1.278, 0.903], [-2.555, -3.832, 0.903], [-5.11, -3.832, 0.903], [-6.387, -3.832, 1.807], [-3.832, -3.832, 1.807], [-3.832, -1.278, 1.807], [-1.278, -1.278, 1.807], [-6.387, -2.555, 2.71], [-3.832, -2.555, 2.71], [-3.832, 0.0, 2.71], [-1.278, 0.0, 2.71], [-2.554, 0.001, 3.606], [0.001, 0.001, 3.607], [-2.554, -2.554, 3.609], [-5.11, -2.555, 3.609], [-2.554, -1.275, 4.511], [-5.11, -1.275, 4.511], [-2.554, -3.834, 4.511], [-5.11, -3.835, 4.511], [-3.831, -1.268, 5.403], [-3.831, -3.839, 5.404], [-1.276, -1.266, 5.408], [-6.386, -3.841, 5.408], [-6.386, -2.554, 6.304], [-3.831, -2.553, 6.304], [-3.832, -0.012, 6.317], [-3.833, -5.096, 6.318], [-2.57, -2.554, 7.194], [-5.09, -2.554, 7.199], [-5.109, 0.0, 7.237], [-5.11, -5.108, 7.238], [-2.521, -3.844, 8.126], [-2.521, -1.264, 8.13], [-5.139, -3.842, 8.133], [-5.139, -1.265, 8.136], [-1.278, -1.714, 8.74], [-6.388, -3.401, 8.742], [-3.814, -2.556, 9.071], [-3.836, -4.729, 9.312], [-3.836, -0.388, 9.33], [-6.271, -2.567, 11.261], [-3.64, -4.217, 12.128], [-3.64, -0.876, 12.156], [-6.183, -4.194, 14.398], [-1.074, -1.065, 14.279], [-3.624, -2.641, 14.565], [-3.654, -0.848, 16.794], [-1.095, -2.556, 16.985], [-3.653, -4.487, 16.815]]}, "structure_relaxed_in_r2scan": {"lattice_angstrom": [[-5.11, 0.0, 0.0], [-2.555, -5.11, 0.0], [0.216, -0.623, 29.689]], "species": ["Li", "Li", "Li", "Li", "Li", "Li", "B", "B", "N", "N", "N", "N", "B", "B", "B", "B", "N", "N", "N", "N", "B", "B", "B", "B", "N", "N", "N", "N", "B", "B", "B", "B", "N", "N", "N", "N", "B", "B", "B", "B", "N", "N", "N", "N", "B", "B", "B", "B", "N", "N", "N", "N", "B", "B", "B", "B", "N", "N", "N", "N", "B", "B", "B", "B", "N", "N", "N", "N", "B", "B", "B", "B", "N", "N", "N", "N", "B", "B", "Li", "Li", "Li", "Li", "Li", "Li", "Li", "Li", "Li", "Li", "Li", "Li"], "cartesian_positions_angstrom": [[-3.838, -2.028, -10.678], [-6.385, -3.796, -10.318], [-1.28, -0.26, -9.753], [-3.828, -0.937, -7.996], [-3.83, -3.159, -7.57], [-6.384, -2.594, -7.335], [-4.694, -5.083, -6.883], [-2.962, -5.084, -6.882], [-5.081, -1.249, -6.38], [-2.574, -1.247, -6.38], [-2.534, -3.862, -6.296], [-5.123, -3.863, -6.296], [-3.828, -1.261, -5.469], [-6.384, -3.856, -5.429], [-1.272, -1.317, -5.433], [-3.829, -3.787, -5.39], [-6.383, -2.566, -4.526], [-3.828, -2.532, -4.523], [-3.832, -0.003, -4.507], [-1.273, -0.009, -4.491], [-2.551, -5.115, -3.605], [-5.109, -5.115, -3.607], [-5.107, -2.55, -3.618], [-2.549, -2.55, -3.618], [-2.555, -3.832, -2.71], [-5.11, -3.832, -2.71], [-5.11, -1.278, -2.71], [-2.555, -1.278, -2.71], [-3.832, -1.278, -1.807], [-1.278, -1.278, -1.807], [-3.832, -3.832, -1.807], [-6.387, -3.832, -1.807], [-3.832, 0.0, -0.903], [-1.278, 0.0, -0.903], [-3.832, -2.555, -0.903], [-6.387, -2.555, -0.903], [-2.555, -2.555, 0.0], [-5.11, -2.555, 0.0], [0.0, 0.0, 0.0], [-2.555, 0.0, 0.0], [-2.555, -1.278, 0.903], [-5.11, -1.278, 0.903], [-2.555, -3.832, 0.903], [-5.11, -3.832, 0.903], [-6.387, -3.832, 1.807], [-3.832, -3.832, 1.807], [-3.832, -1.278, 1.807], [-1.278, -1.278, 1.807], [-6.387, -2.555, 2.71], [-3.832, -2.555, 2.71], [-3.832, 0.0, 2.71], [-1.278, 0.0, 2.71], [-2.555, -0.002, 3.608], [0.0, -0.002, 3.607], [-2.558, -2.558, 3.609], [-5.107, -2.558, 3.609], [-2.552, -1.28, 4.51], [-5.115, -1.279, 4.51], [-2.554, -3.837, 4.512], [-5.112, -3.837, 4.511], [-3.833, -1.272, 5.408], [-3.834, -3.846, 5.41], [-1.278, -1.273, 5.411], [-6.386, -3.844, 5.414], [-6.388, -2.556, 6.289], [-3.833, -2.56, 6.313], [-3.828, -0.016, 6.317], [-3.83, -5.104, 6.313], [-2.576, -2.558, 7.204], [-5.091, -2.559, 7.205], [-5.108, -0.004, 7.238], [-5.105, -5.12, 7.241], [-2.524, -3.852, 8.142], [-2.525, -1.271, 8.146], [-5.147, -3.854, 8.139], [-5.146, -1.269, 8.139], [-1.28, -1.712, 8.715], [-6.39, -3.412, 8.715], [-3.826, -2.564, 9.081], [-3.841, -4.718, 9.339], [-3.846, -0.406, 9.339], [-6.268, -2.586, 11.278], [-3.676, -4.207, 12.212], [-3.666, -0.934, 12.209], [-6.203, -4.179, 14.427], [-1.087, -1.088, 14.305], [-3.633, -2.635, 14.689], [-3.65, -0.783, 16.795], [-1.089, -2.542, 17.046], [-3.642, -4.522, 16.836]]}}], "notes_on_the_results": {"notes": ["the search could add or remove atoms at the chemical potentials given, as if from a reservoir, and the interface energy includes what that gained; had the two crystals been their only source, with pure elements left over, the same cells would give 2.99 J/m², or less if those elements reacted in turn"]}, "run_times": ["structure search with the learned potential PET-MAD, 3 runs (90 to 134 atoms): 675 to 1,044 s each on 16 vCPUs (AMD EPYC).", "r²SCAN relaxation in our DFT code, 3 runs (90 to 134 atoms): 114 to 141 s each on 16 vCPUs (AMD EPYC, Intel Xeon).", "r²SCAN single point in our DFT code (134 atoms): 155 s on 16 vCPUs (AMD EPYC).", "r²SCAN single point in our DFT code, 2 runs (90 to 94 atoms): 44 to 49 s each on 16 vCPUs (AMD EPYC)."]}